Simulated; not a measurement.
{"formula": "C4H5O2N3", "space_group": "P2_1", "property": "orbital make-up of the electronic states", "method": {"name": "r²SCAN+rVV10, with Löwdin's projections of the states", "program": "our DFT code", "known_error": "In our tests on 61 crystals, our DFT code and VASP agreed within 0.05 eV on a centre and 1 point on a share nine times in ten, but another choice of orbitals often changes a share by 10 to 60% of itself, and typically moves a centre by 0.1 eV, or by 0.3 for an early metal's d and 0.7 for a metal's p."}, "notes": ["Our DFT code projects the states on free atoms' orbitals, made orthogonal by Löwdin's method, and our own script averages over energy, so counts and shares are approximate.", "A shell's centre is the mean energy of the middle 80% of its filled states, over all its element's atoms, and its marks are the means around their 10% and 90% points. Its count includes its share of the bonds, so a formally empty shell has one too.", "Energies are from the valence-band top, and states are counted down to −12 eV. A shell may have gaps between its marks, so its centre is a mean and needn't be a level. Weight in a distant band can pull a mark far out, and the centre too.", "The shares of the highest filled and the lowest empty state are means over any states that are degenerate with them. Those within 0.3 eV can differ, since a flatter band nearby can outweigh that state.", "The rest of the states lies in shells that aren't named, such as most elements' outer s, or in no orbital, as between the atoms.", "The remaining notes are on the crystal's structure and ground state.", "In a crystal of molecules, the gap in r²SCAN+rVV10 was typically 35 to 45% narrower than by G₀W₀ in our tests."], "caution": "Some of these results are doubtful; see the notes after them.", "structure": {"cell": {"a": 4.565, "b": 4.935, "c": 10.511, "beta": 90.55}, "sites": [["C", "2a", 0.0541, 0, 0.1235], ["C", "2a", 0.0562, 0.391, 0.6767], ["C", "2a", 0.1282, 0.5714, 0.7764], ["C", "2a", 0.3487, 0.7872, 0.775], ["H", "2a", 0.0767, 0.0819, 0.0292], ["H", "2a", 0.1336, 0.2077, 0.5084], ["H", "2a", 0.2794, 0.5582, 0.318], ["H", "2a", 0.3547, 0.48, 0.5468], ["H", "2a", 0.3842, 0.6712, 0.1203], ["O", "2a", 0.3858, 0.9211, 0.876], ["O", "2a", 0.4868, 0.8223, 0.6712], ["N", "2a", 0.1557, 0.7261, 0.2819], ["N", "2a", 0.1599, 0.3846, 0.5562], ["N", "2a", 0.2207, 0.7947, 0.1605]], "relaxed_in": "r²SCAN+rVV10", "starting_structure": "a measured one from the Crystallography Open Database"}, "values": {"filled_shells": {"C 2p": {"electrons_per_atom": 2.4, "centre_eV": -5.56, "lower_mark_eV": -10.3, "upper_mark_eV": -1.1}, "H 1s": {"electrons_per_atom": 0.5, "centre_eV": -7.91, "lower_mark_eV": -10.7, "upper_mark_eV": -5.1}, "O 2p": {"electrons_per_atom": 4.7, "centre_eV": -2.87, "lower_mark_eV": -6.9, "upper_mark_eV": -0.8}, "N 2p": {"electrons_per_atom": 3.6, "centre_eV": -6.06, "lower_mark_eV": -10.5, "upper_mark_eV": -0.8}}, "shares_within_0.3_eV_of_the_valence_band_top_percent": {"N 2p": 57, "C 2p": 33, "O 2p": 8, "H 1s": 1, "the rest": 2}, "shares_within_0.3_eV_of_the_conduction_band_bottom_percent": {"C 2p": 58, "N 2p": 24, "O 2p": 10, "H 1s": 1, "the rest": 7}, "shares_of_the_highest_filled_state_percent": {"N 2p": 58, "C 2p": 33, "O 2p": 7, "the rest": 2}, "shares_of_the_lowest_empty_state_percent": {"C 2p": 62, "N 2p": 19, "O 2p": 11, "H 1s": 1, "the rest": 8}}, "ground_state": {"method": "r²SCAN+rVV10", "program": "our DFT code", "energy_above_hull_meV_per_atom": 168, "magnetic_order": "none"}, "notes_on_the_results": {"notes": ["What a shell has below the lowest energy that is counted, as in the 2s bands of N, O and F, is left out, so its count can be short. That limit may run through a band here, so the marks and centres of C 2p, H 1s and N 2p may depend on it.", "The remaining notes are on the crystal's structure and ground state.", "Its volume ends 8% smaller than in the measured structure from which it began. The calculation leaves out thermal and zero-point expansion.", "Learned potentials relaxed some other structures of this formula and put them higher, and DFT didn't calculate them, so one may still be lower."]}, "run_times": {"this_property": ["Our DFT code, r²SCAN+rVV10 single point with density of states (28 atoms, 90 k-points, 792-point k-mesh for the density of states): 54 s on 16 vCPUs (AMD EPYC)."]}}